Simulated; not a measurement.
{"subject": "4H-SiC with Se on 1.56% of the Si sites (7.6×10²⁰ cm⁻³)", "series": ["Dopants on 1.56% of the Si sites of 4H-SiC (7.6×10²⁰ cm⁻³)", "Se on Si in 4H-SiC"], "host": {"name": "4H-SiC", "space_group": "P6_3mc", "conventional_vectors_ang": {"a": [1.539, -2.665, 0.0], "b": [-3.078, 0.0, 0.0], "c": [0.0, 0.0, -10.077]}, "about": "Its lattice was relaxed beforehand in our DFT code, with r²SCAN.", "conduction_edge_at": "M", "valence_edge_at": "Γ"}, "cell": {"about": "One neutral dopant in a periodic cell with the undoped lattice, so the dopants form an ordered array, all of them substitutional, with no pairs, clusters or compensating defects. It doesn't show whether so much can be dissolved, or how much of it would be active in a real sample. In particular, one neutral dopant can't form a negative DX centre by taking another's electron.", "formula": "Si63C64Se", "nearest_dopants_apart_ang": 10.1, "vectors_ang": [[0.0, 0.0, 10.077], [12.311, 0.0, 0.0], [-6.156, 10.662, 0.0]]}, "structure": {"method": "r²SCAN in VASP 6.6.1 (our patched build), on a k-mesh of 3×3×3, through Γ, with our own optimiser. PBEsol first relaxed 12 starts with no symmetry in a cell of 72 atoms: the dopant on each of the 2 distinct sites, and on the best one or two, with its neighbours moved out or in, with a bond broken in either of two ways, and shaken. r²SCAN then relaxed the lowest few there, each with the symmetry that it nearly had, and the best once more with no symmetry and a bond stretched. The lowest, and up to three others that might be lower at this concentration, were then relaxed in this cell. A form with less symmetry is taken only if it's lower by about 0.03 eV. In r²SCAN, a dopant whose valence differs from the replaced atom's began with a moment, and unless one is given lost it, or was lower without it. A hybrid's own relaxation, which wasn't run, might trap a carrier that this leaves free.", "known_error": "The search can miss a lower form for a dopant with two or more spare electrons. ", "site": "Si 2a, beside 4 C (quasi-cubic)", "point_group": "3m", "keeps_the_site's_symmetry": true, "dopant's_move_ang": 0.01, "bonds_ang": ["C 2.046", "C 2.115", "C 2.115", "C 2.115"], "the_replaced_atom's_bonds_ang": ["C 1.883", "C 1.883", "C 1.883", "C 1.889"], "atoms_near_the_dopant_ang": ["Se 0.000 0.000 0.000", "C 0.000 0.000 2.046", "C 0.000 -2.006 -0.672", "C -1.737 1.003 -0.672", "C 1.737 1.003 -0.672", "C 0.000 0.000 -3.092", "Si 0.000 -1.817 -2.525", "Si -1.573 0.908 -2.525", "Si 1.573 0.908 -2.525", "Si -1.562 2.707 0.016", "Si 1.563 -2.707 0.016", "Si 3.126 -0.001 0.016", "Si 1.562 2.707 0.016", "Si -3.126 -0.001 0.016", "Si -1.563 -2.707 0.016", "Si -1.564 -0.903 2.560", "Si 1.564 -0.903 2.560", "Si 0.000 1.806 2.560", "C 3.079 -1.778 -0.612", "C 0.000 3.556 -0.612", "C -3.079 -1.778 -0.612", "C -1.540 2.669 1.905", "C 1.539 2.669 1.905", "C 1.542 -2.668 1.905", "C 3.081 -0.001 1.905", "C -3.081 -0.001 1.905", "C -1.542 -2.668 1.905"], "other_forms": [{"energy_over_it_eV": 0.23, "site": "Si 2b, beside 4 C (hexagonal)", "point_group": "3m", "keeps_the_site's_symmetry": true, "dopant's_move_ang": 0.02, "bonds_ang": ["C 2.100", "C 2.100", "C 2.100", "C 2.159"]}], "notes": ["Another site or form lies close, and the other methods might prefer it."]}, "lattice_strain": {"method": "r²SCAN in VASP 6.6.1 (our patched build): the doped cell's stress, less the undoped cell's and corrected for the plane waves' cutoff and the forces left on its atoms, over the host's stiffness. This is the strain that would free the cell, to first order, averaged over the dopant's orientations. It includes the free carriers' own effect. The bands below are at the undoped lattice, and the gap's further change is the undoped host's under this strain, in r²SCAN.", "known_error": "Against measured lattices, for 17 dopants in Si, Ge, diamond, GaAs, GaSb and two oxides, the median error in the strain over the dopants' density was 0.25 Å³, or 9%, with every sign right, which passed our check. In those oxides, Nb's in SrTiO₃ was 1% too large, and Sn's in In₂O₃ 37% too small. It has no layered host.", "mean_linear_strain_percent": 0.234, "by_axis_percent": {"across c": 0.297, "along c": 0.108}, "linear_strain_over_the_dopants'_density_ang3": 3.1, "gap's_further_change_eV": 0.008}, "bands": {"method": "Each method is a self-consistent run in VASP 6.6.1 (our patched build) on the structure above, with a Gaussian smearing of 0.08 eV and no spin–orbit coupling. Our own script unfolds its orbitals by projecting them on the host's Bloch states. A doped cell's band edge is where most of the weight of the host's edge state has gone, so the dopant's own states may lie in the gap beyond it. Where the dopant splits degenerate states, an edge or valley is the mean of those that fold onto one k-point of the cell. Changes are from the same cell with no dopant, and an edge's own shift is against the mean potential at the cores of the host's atoms beyond the dopant's neighbours. A share on an atom is that of the weight within all the atoms' spheres. Carriers count as free where over half of their orbital (or 35%, if that gives a whole number of them) lies on the host's few states nearest the edge, or nearly all on its nearest dozen, and the edge itself holds some. Two filled orbitals that share one such state evenly count as one. The plane waves reach 430 eV, with the PAW files C_GW, Se_GW and Si_GW. The array folds host states near the conduction edge onto each other, and the dopant's self-consistent potential mixes them. The scattering potential is the root-mean-square matrix element between those that first become nearly level, about 0.00 eV from the edge and 1.18 Å⁻¹ apart, times the cell's volume. Where a second band is nearly level at the same wavevector, the mean includes the element with it too, which may be zero by symmetry. In the Born approximation the rate of scattering between them goes as its square. It isn't a mobility, and says nothing of scattering between other states. It's left out where the dopant mixes them strongly with further levels. Levels are from the doped cell's valence edge, and their ranges are over the k-points that were run. The dopant's own are the states with over a quarter of their weight on it, within the energies that were looked at.", "known_error": "Which of a dopant's carriers are bound, and its own levels, weren't checked against measurements, and one dopant in a cell can't be a mixture of charge states. Mo on 6.25% of In₂O₃'s In sites has no free electrons here in HSE06, though measured Mo-doped films have 2 to 5×10²⁰ cm⁻³. In our tests on F in ZnO and Al in Si, a cutoff of 620 eV with finer grids moved the meta-GGAs' change of gap, Fermi level and mass by at most 1%. For Al in 54 atoms of Si, a finer k-mesh moved HSE06's by 3%, 1% and under 1%. The array's shape matters. For 147 dopants in two shapes of cell, scaled to one concentration, r²SCAN's change of gap differed by a median of 0.012 eV (28% of it), and for one in ten by over 0.04 eV, or more than its own size.", "HSE06, a screened hybrid": {"k_mesh": "2×2×2, shifted off Γ", "spin": "It was run without spin.", "outcome": "It gives no free carriers.", "undoped_gap_eV": 3.136, "gap_change_eV": -0.087, "conduction_edge": {"shift_eV": -0.114, "weight_kept_percent": 78, "on_the_dopant_percent": 9.3, "split_between": [{"shift_eV": -0.114, "weight_percent": 78}, {"shift_eV": 0.087, "weight_percent": 13}]}, "valence_edge": {"shift_eV": -0.027, "weight_kept_percent": 99, "on_the_dopant_percent": 0.3}, "gap_between_the_cell's_filled_and_empty_bands_at_the_k_points_run_eV": 0.874, "conduction_band_at_the_level_that_one_electron_for_each_dopant_would_reach": {"slope_over_the_undoped_band's": 0.85, "at_each_pair_of_k_points": [0.85, 0.86], "with_only_the_seven_nearest_put_down_to_the_array": 0.79, "with_the_array's_own_slowing": 0.73, "weight_kept_percent": 81, "on_the_dopant_percent": 13.0, "mostly_in_its_shell": "p", "on_the_replaced_atom_when_undoped_percent": 1.0}, "scattering_potential_for_electrons_eV_ang3": 12.0, "impurity_bands_in_the_gap": [{"range_at_its_few_k_points_eV": [1.75, 2.17], "on_the_dopant_percent": 21, "on_its_neighbours_percent": 45, "can_hold_electrons": 2}], "energies_looked_at_eV": [-1.0, 6.5], "notes": ["The cell's own gap is narrower than that between these edges, since other states lie between them.", "Its k-mesh is too coarse to give a wide band's mean level or filling, and may part one such band into several entries."]}, "r²SCAN, a meta-GGA": {"k_mesh": "4×4×4, shifted off Γ", "spin": "It was run without spin.", "outcome": "It gives no free carriers.", "undoped_gap_eV": 2.605, "gap_change_eV": -0.092, "conduction_edge": {"shift_eV": -0.117, "weight_kept_percent": 77, "on_the_dopant_percent": 10.0, "split_between": [{"shift_eV": -0.117, "weight_percent": 77}, {"shift_eV": 0.096, "weight_percent": 13}]}, "valence_edge": {"shift_eV": -0.026, "weight_kept_percent": 99, "on_the_dopant_percent": 0.3}, "gap_between_the_cell's_filled_and_empty_bands_at_the_k_points_run_eV": 0.496, "conduction_band_at_the_level_that_one_electron_for_each_dopant_would_reach": {"slope_over_the_undoped_band's": 0.83, "at_each_pair_of_k_points": [0.83, 0.83], "with_only_the_seven_nearest_put_down_to_the_array": 0.75, "with_the_array's_own_slowing": 0.7, "weight_kept_percent": 79, "on_the_dopant_percent": 14.0, "mostly_in_its_shell": "p", "on_the_replaced_atom_when_undoped_percent": 0.9}, "scattering_potential_for_electrons_eV_ang3": 13.0, "impurity_bands_in_the_gap": [{"mean_eV": 1.86, "range_eV": [1.52, 2.01], "filled_percent": 100, "on_the_dopant_percent": 21, "on_its_neighbours_percent": 45, "can_hold_electrons": 2}], "energies_looked_at_eV": [-1.2, 6.0], "notes": ["The cell's own gap is narrower than that between these edges, since other states lie between them."]}, "TASK, a meta-GGA made for band gaps": {"k_mesh": "4×4×4, shifted off Γ", "spin": "It was run without spin.", "outcome": "It gives no free carriers.", "undoped_gap_eV": 2.955, "gap_change_eV": -0.109, "conduction_edge": {"shift_eV": -0.133, "weight_kept_percent": 79, "on_the_dopant_percent": 12.0, "split_between": [{"shift_eV": -0.133, "weight_percent": 79}, {"shift_eV": 0.15, "weight_percent": 11}]}, "valence_edge": {"shift_eV": -0.024, "weight_kept_percent": 99, "on_the_dopant_percent": 0.3}, "gap_between_the_cell's_filled_and_empty_bands_at_the_k_points_run_eV": 0.617, "conduction_band_at_the_level_that_one_electron_for_each_dopant_would_reach": {"slope_over_the_undoped_band's": 0.77, "at_each_pair_of_k_points": [0.76, 0.78], "with_only_the_seven_nearest_put_down_to_the_array": 0.69, "with_the_array's_own_slowing": 0.64, "weight_kept_percent": 76, "on_the_dopant_percent": 17.0, "mostly_in_its_shell": "p", "on_the_replaced_atom_when_undoped_percent": 0.9}, "scattering_potential_for_electrons_eV_ang3": 15.0, "impurity_bands_in_the_gap": [{"mean_eV": 2.06, "range_eV": [1.72, 2.22], "filled_percent": 100, "on_the_dopant_percent": 21, "on_its_neighbours_percent": 46, "can_hold_electrons": 2}], "dopant's_own_levels": [{"shell": "p", "lies": "in the conduction band", "mean_eV": 3.32, "range_eV": [3.17, 3.48], "filled_percent": 0, "on_the_dopant_percent": 29}], "energies_looked_at_eV": [-1.2, 6.3], "notes": ["The cell's own gap is narrower than that between these edges, since other states lie between them."]}, "LAK, a meta-GGA made for gaps and bonding": {"k_mesh": "4×4×4, shifted off Γ", "spin": "It was run without spin.", "outcome": "It gives no free carriers.", "undoped_gap_eV": 3.008, "gap_change_eV": -0.118, "conduction_edge": {"shift_eV": -0.142, "weight_kept_percent": 73, "on_the_dopant_percent": 13.0, "split_between": [{"shift_eV": -0.142, "weight_percent": 73}, {"shift_eV": 0.091, "weight_percent": 16}]}, "valence_edge": {"shift_eV": -0.024, "weight_kept_percent": 99, "on_the_dopant_percent": 0.3}, "gap_between_the_cell's_filled_and_empty_bands_at_the_k_points_run_eV": 0.621, "conduction_band_at_the_level_that_one_electron_for_each_dopant_would_reach": {"slope_over_the_undoped_band's": 0.78, "at_each_pair_of_k_points": [0.78, 0.79], "with_only_the_seven_nearest_put_down_to_the_array": 0.69, "with_the_array's_own_slowing": 0.62, "weight_kept_percent": 76, "on_the_dopant_percent": 17.0, "mostly_in_its_shell": "p", "on_the_replaced_atom_when_undoped_percent": 1.0}, "impurity_bands_in_the_gap": [{"mean_eV": 2.12, "range_eV": [1.8, 2.26], "filled_percent": 100, "on_the_dopant_percent": 21, "on_its_neighbours_percent": 46, "can_hold_electrons": 2}], "dopant's_own_levels": [{"shell": "p", "lies": "in the conduction band", "mean_eV": 3.31, "range_eV": [3.16, 3.47], "filled_percent": 0, "on_the_dopant_percent": 29}], "energies_looked_at_eV": [-1.2, 6.4], "notes": ["The cell's own gap is narrower than that between these edges, since other states lie between them."]}, "agreement": "The methods agree on the number of free carriers. At the undoped lattice the gap narrows in HSE06, r²SCAN, TASK and LAK."}, "run_times": ["PBEsol relaxation of a doped cell in VASP, 12 runs (72 atoms): 132 to 458 s each on 8 vCPUs (AMD EPYC, Intel Xeon).", "r²SCAN relaxation of a doped cell in VASP, 7 runs (72 to 128 atoms): 341 to 2,264 s each on 32 vCPUs (AMD EPYC, Intel Xeon).", "r²SCAN bands of the doped cell in VASP (128 atoms): 984 s on 32 vCPUs (Intel Xeon).", "r²SCAN stress of the doped cell in VASP (128 atoms): 996 s on 32 vCPUs (Intel Xeon).", "r²SCAN stress of the undoped cell in VASP (128 atoms): 677 s on 32 vCPUs (AMD EPYC).", "r²SCAN bands of the undoped cell in VASP (128 atoms): 882 s on 32 vCPUs (AMD EPYC).", "TASK bands of the doped cell in VASP (128 atoms): 992 s on 32 vCPUs (AMD EPYC).", "TASK bands of the undoped cell in VASP (128 atoms): 765 s on 32 vCPUs (AMD EPYC).", "LAK bands of the doped cell in VASP (128 atoms): 1,079 s on 32 vCPUs (AMD EPYC).", "LAK bands of the undoped cell in VASP (128 atoms): 744 s on 32 vCPUs (Intel Xeon).", "HSE06 bands of the doped cell in VASP (128 atoms): 5,035 s on 32 vCPUs (AMD EPYC).", "HSE06 bands of the undoped cell in VASP (128 atoms): 5,577 s on 32 vCPUs (AMD EPYC)."]}